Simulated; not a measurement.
{"formula": "La2Y3Co", "space_group": "P-1", "property": "orbital make-up of the electronic states", "method": {"name": "r²SCAN, with Löwdin's projections of the states", "program": "our DFT code", "known_error": "In our tests on 61 crystals, our DFT code and VASP agreed within 0.05 eV on a centre and 1 point on a share nine times in ten, but another choice of orbitals often changes a share by 10 to 60% of itself, and typically moves a centre by 0.1 eV, or by 0.3 for an early metal's d and 0.7 for a metal's p."}, "notes": ["Our DFT code projects the states on free atoms' orbitals, made orthogonal by Löwdin's method, and our own script averages over energy, so counts and shares are approximate.", "A shell's centre is the mean energy of the middle 80% of its filled states, over all its element's atoms, and its marks are the means around their 10% and 90% points. Its count includes its share of the bonds, so a formally empty shell has one too.", "Energies are from the Fermi level, and states are counted down to −12 eV, or −17 for La 5d and Y 4d. A shell may have gaps between its marks, so its centre is a mean and needn't be a level. Weight in a distant band can pull a mark far out, and the centre too.", "Densities of states are of both spins, and are converged to about 5%, except beside narrow peaks and in dips. Those at the Fermi level are averaged over about 0.1 eV, so beside a steep edge they take in its tail.", "The rest of the states lies in shells that aren't named, such as most elements' outer s, or in no orbital, as between the atoms. Most metals' empty p shells aren't projected on, so their neighbours' counts and shares take in part of that weight.", "The d shells of La and Y are wide enough to take in part of the neighbours' states, so their weight in the filled states and at the Fermi level can be too high.", "The f shell of La is empty in the free atom, so its count is mixed in from other states, and its weight in the filled states and at the Fermi level depends much on the projection.", "The remaining notes are on the crystal's structure and ground state.", "r²SCAN puts the magnetic metals Cr, Fe and Co too low in energy beside many of their compounds, so one that has been made can seem unstable, most of all where that element is among its competing phases.", "r²SCAN can give a metal moments that are too large, or that the real one lacks, and can choose the wrong order."], "values": {"filled_shells": {"La 5d": {"electrons_per_atom": 2.4, "centre_eV": -1.01, "lower_mark_eV": -2.1, "upper_mark_eV": -0.2}, "La 4f": {"electrons_per_atom": 0.1, "centre_eV": -0.75, "lower_mark_eV": -1.9, "upper_mark_eV": -0.1}, "Y 4d": {"electrons_per_atom": 2.0, "centre_eV": -1.21, "lower_mark_eV": -2.4, "upper_mark_eV": -0.3}, "Co 3d": {"electrons_per_atom": 7.9, "centre_eV": -1.68, "lower_mark_eV": -2.4, "upper_mark_eV": -0.8}}, "states_at_the_fermi_level_per_eV_per_atom": 0.92, "mean_states_per_eV_per_atom_in_ranges_from_the_fermi_level": {"−1.5 to 0 eV": 1.37, "−0.3 to 0 eV": 1.05, "0 to 0.3 eV": 0.97, "0 to 1.5 eV": 1.38}, "shares_at_the_fermi_level_percent": {"Y 4d": 39, "La 5d": 35, "Co 3d": 8, "La 4f": 4, "the rest": 15}, "states_at_the_fermi_level_per_eV_per_atom_of_its_element": {"La 5d": 0.96, "La 4f": 0.098, "Y 4d": 0.72, "Co 3d": 0.42}}, "structure": {"cell": {"a": 6.737, "b": 6.848, "c": 8.605, "alpha": 80.25, "beta": 71.53, "gamma": 81.68}, "sites": [["La", "2i", 0.1259, 0.1724, 0.0858], ["La", "2i", 0.2826, 0.6668, 0.1514], ["Y", "2i", 0.0969, 0.22, 0.4809], ["Y", "2i", 0.3115, 0.4838, 0.6797], ["Y", "2i", 0.4019, 0.9419, 0.715], ["Co", "2i", 0.3247, 0.8103, 0.4397]], "relaxed_in": "r²SCAN", "starting_structure": "a calculated one from the Alexandria database"}, "ground_state": {"method": "r²SCAN", "program": "our DFT code", "energy_above_hull_meV_per_atom": 77, "magnetic_order": "antiferromagnetic"}, "notes_on_the_results": {"notes": ["Within 1.5 eV of the Fermi level the density of states, per eV and atom and averaged over about 0.1 eV, is highest (1.85) at −1.20 eV. It stays above half of that from −2.53 to −0.08 eV, which reaches beyond those 1.5 eV. Within 1.5 eV of the Fermi level it is lowest (0.92) at the Fermi level."]}, "run_times": {"this_property": ["Our DFT code, r²SCAN single point with density of states, 3 runs (24 atoms, 440-point k-mesh for the density of states, spin-polarised): from 16 min (90 k-points) to 29 min (252 k-points) on 32 vCPUs (Intel Xeon), summing to 73 min.", "Our DFT code, r²SCAN single point with density of states (24 atoms, 90 k-points, 440-point k-mesh for the density of states, spin-polarised): 15 min on 16 vCPUs (Intel Xeon).", "Our DFT code, r²SCAN single point with density of states, with its SCF unconverged (24 atoms, 252 k-points, 440-point k-mesh for the density of states, spin-polarised): 15 min on 32 vCPUs (Intel Xeon).", "Together these used 51 vCPU-hours."]}}